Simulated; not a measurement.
{"formula": "NaPu2F8", "space_group": "P-1", "property": "magnetic ground state among collinear orders", "method": {"name": "r²SCAN", "program": "dft", "known_error": "On compounds of Ce, Yb and the actinides in our tests, it told rightly whether a magnet has a net moment or is an antiferromagnet in 29 of 41, and gave moments to 30 of 43 that have no magnetic order."}, "notes": ["The moments are spins alone, and a site's is that within a sphere whose radius is about 0.4 of its atom's shortest bond.", "The values with spin–orbit coupling rest on a further run, with no atom moved and the spins started along c. All the others leave it out. A small change in an actinide's spin doesn't show that the coupling matters little.", "The polarisation is averaged over about 0.1 eV.", "A partly filled 5f shell has several states in r²SCAN, and a calculation can end in one that is up to 0.1 eV per atom above the lowest, with another gap and another ranking of the magnetic orders. An order of the 5f electrons can distort a crystal far more here than it really does: in our tests it strained a cubic one by 3.5%.", "The moments on plutonium are the spins alone, without the orbital moment, which opposes the spin and is usually as large or larger. The real moments on plutonium, and their order, may be quite different, or they may vanish.", "r²SCAN can give a metal moments that are too large, or that the real one lacks, and can choose the wrong order."], "caution": "Some of these results are doubtful; see the notes after them.", "structure": {"cell": {"a": 4.085, "b": 6.367, "c": 6.632, "alpha": 105.11, "beta": 107.64, "gamma": 101.55}, "sites": [["Na", "1a", 0, 0, 0], ["Pu", "2i", 0.2708, 0.3225, 0.6772], ["F", "2i", 0.1309, 0.9302, 0.6621], ["F", "2i", 0.2035, 0.5041, 0.3942], ["F", "2i", 0.2267, 0.7992, 0.2285], ["F", "2i", 0.4401, 0.3228, 0.057]], "relaxed_in": "r²SCAN", "starting_structure": "a calculated one from the Alexandria database"}, "values": {"magnetic_order": "ferromagnetic", "kind_of_order_is_decided_in_this_method": false, "net_moment_μB_per_formula_unit": 9.0, "magnetisation_T": 0.69, "site_moments_μB": {"Pu": 4.01}, "spin_polarisation_at_fermi_level_percent": 100, "whole_band_gap_of_the_insulating_spin_eV": 5.78, "with_spin_orbit": {"sizes_of_spin_moments_μB": {"Pu": 3.86}, "net_spin_moment_μB_per_formula_unit": 8.69}, "without_it_on_the_same_k_points": {"sizes_of_spin_moments_μB": {"Pu": 4.01}, "net_spin_moment_μB_per_formula_unit": 9.0}, "list_of_orders_from_another_structure_or_filling": [{"order": "spins opposed in half of the Pu–Pu pairs at 3.94 Å, none at 4.11 Å and none at 4.19 Å", "energy_meV_per_magnetic_atom": -39}, {"order": "spins opposed in half of the Pu–Pu pairs at 3.94 Å, all at 4.11 Å and all at 4.19 Å", "energy_meV_per_magnetic_atom": -36}, {"order": "spins opposed in half of the Pu–Pu pairs at 3.94 Å, all at 4.11 Å and none at 4.19 Å", "energy_meV_per_magnetic_atom": -36}, {"order": "spins opposed in half of the Pu–Pu pairs at 3.94 Å, none at 4.11 Å and all at 4.19 Å", "energy_meV_per_magnetic_atom": -34}, {"order": "spins opposed in all of the Pu–Pu pairs at 3.94 Å, none at 4.11 Å and none at 4.19 Å", "energy_meV_per_magnetic_atom": -12.1}, {"order": "parallel spins", "energy_meV_per_magnetic_atom": 0}]}, "ground_state": {"method": "r²SCAN", "program": "dft", "energy_above_hull_meV_per_atom": 0}, "notes_on_the_results": {"notes": ["By their coarse meshes of k-points, the list's energies can be several meV off.", "The crystal's relaxation began in space group C2/m with 11 atoms in the primitive cell, and didn't keep that symmetry.", "The magnetic order is undecided, since an order that lay near or below parallel spins in rougher runs has no final run on this structure. The values are for the lowest that has one.", "This is the lowest state found from 12 collinear starts. The list's distances and energies, per Pu, are from rougher runs with fewer k-points, on the structure to which parallel spins first relaxed. With the two compared states relaxed and with the full k-points, the best other state lies 16.3 meV per Pu higher. The list leaves out further states, from −9.3 up.", "Parallel spins gain 110 meV per Pu by a distortion that changes the crystal's symmetry, to which an opposed order led. Much of that gain may come from another filling of the f orbitals, and not from the atoms' moves.", "Another order, which lay 36 meV per Pu below parallel spins in the rougher runs, has no final run on this state's structure. So their lead may be smaller.", "The list is from before parallel spins gained 110 meV per Pu, so its differences hold much of that gain, and aren't couplings of the spins.", "The ground state's Fermi level lies about 0.1 eV above a gap of about 1.1 eV, with 1 electron between them for every 11 atoms, and about 0.1 eV below a gap of about 0.4 eV, with 1 hole between them for every 11 atoms. It is a half-metal, with its gap in the minority spin. r²SCAN puts the filled 5f levels of plutonium too high and the empty ones too low, which can close a gap, and then makes its magnetic order and spin polarisation unreliable. Such salts are usually insulators, so the real crystal may well have a gap."]}}